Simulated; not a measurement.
{"formula": "Zr2Fe3Rh", "space_group": "P6_3/mmc", "property": "plasma frequency and Fermi velocity", "method": {"name": "r²SCAN", "program": "The DFT code and BoltzTraP2 26.3.1", "known_error": "In our tests on 28 metals, its plasma frequencies missed the measured ones by 13% in the median and were mostly too high, most of all in the magnets Fe and FeSn, at 1.7 and 2.6 times the measured."}, "notes": ["BoltzTraP2 interpolated the bands from 105 irreducible k-points. The sums over the Fermi surface are at 300 K, without spin–orbit coupling. The plasma frequency is Drude's, unscreened. All electrons are taken to have one mean free path λ, which isn't calculated. Correlations that make electrons heavier are left out.", "These are the figures of the magnetic order that is given, and can change much with that order.", "The remaining notes are on the crystal's structure and ground state.", "r²SCAN puts the magnetic metals Cr, Fe and Co too low in energy beside many of their compounds, so one that has been made can seem unstable, most of all where that element is among its competing phases.", "r²SCAN can give a metal moments that are too large, or that the real one lacks, and can choose the wrong order."], "values": {"plasma_frequency_eV": 2.6, "rms_fermi_velocity_1e5_m_per_s": 2.38, "resistivity_times_mean_free_path_1e-16_ohm_m2": 18.6, "lowest_plasma_frequency_eV": 2.56, "highest_plasma_frequency_eV": 2.62, "resistivity_times_mean_free_path_along_best_axis_1e-16_ohm_m2": 18.1, "resistivity_times_mean_free_path_along_worst_axis_1e-16_ohm_m2": 18.9}, "structure": {"cell": {"a": 4.996, "c": 8.451}, "sites": [["Zr", "4f", "1/3", "2/3", 0.064], ["Fe", "6h", 0.8278, 0.6556, 0.25], ["Rh", "2a", 0, 0, 0]], "relaxed_in": "r²SCAN", "starting_structure": "a calculated one from the Alexandria database"}, "ground_state": {"method": "r²SCAN", "program": "dft", "energy_above_hull_meV_per_atom": 71, "magnetic_order": "antiferromagnetic"}, "notes_on_the_results": {"notes": ["The plasma frequency is 2.62 eV in the ab plane and 2.56 along c, with a root mean square of 2.60. On their own k-mesh, these sums have 0.70 states per eV and atom at the Fermi level.", "The resistivity times λ is 18.9 × 10⁻¹⁶ Ω m² in the ab plane and 18.1 along c, with a harmonic mean of 18.6."]}, "run_times": {"this_property": ["r²SCAN single point with band energies, 3 runs (12 atoms, 600 k-points, spin-polarised): from 19 s (bands at 56 k-points) to 47 s (bands at 320 k-points) on 16 vCPUs (AMD EPYC), summing to 88 s.", "BoltzTraP2, band interpolation and Boltzmann transport, 2 runs (12 atoms, 16 bands): 7 s (56 irreducible k-points) and 8 s (105 irreducible k-points) on 4 vCPUs (AMD EPYC).", "Together these used 24 vCPU-minutes."]}}